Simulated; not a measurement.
{"formula": "Fe3O4", "space_group": "Fd-3m", "property": "the elastic constants, and the bulk, shear and Young's moduli", "method": {"name": "small strains, starting from the crystal as relaxed in r²SCAN+rVV10", "program": "our DFT code", "run_in": "r²SCAN+rVV10", "as_run": ["Our DFT code strained the relaxed crystal, in r²SCAN+rVV10."], "in_general": "The cell is strained slightly along each independent direction, its atoms are relaxed, and the elastic constants are read from the stresses, in the ground state's own method and magnetic order. The moduli are Hill's means for a dense polycrystal at 0 K. They say how a perfect crystal gives at first, and nothing of when it yields or breaks. Our DFT code, VASP or ABINIT gives the forces and stresses, and our own scripts fit the constants to them. Outside our DFT code they also relax the atoms, and they correct VASP's stress for its cutoff.", "caveats": ["The ground state's runs didn't search the filling of the open d or f shell, so a state of lower energy, perhaps with a gap, may have been missed."]}, "notes": ["Our DFT code strained the relaxed crystal, in r²SCAN+rVV10."], "structure": {"origin_choice": 2, "cell": {"a": 8.332}, "sites": [["Fe", "8a", 0.125, 0.125, 0.125], ["Fe", "16d", 0.5, 0.5, 0.5], ["O", "32e", 0.2547, 0.2547, 0.2547]], "relaxed_in": "r²SCAN+rVV10", "starting_structure": "a measured one from the Crystallography Open Database"}, "values": {"bulk_modulus_in_GPa": null, "shear_modulus_in_GPa": null, "Young's_modulus_in_GPa": null}, "notes_on_the_results": {"notes": ["Stiffness: no result. A strained cell's electrons did not reach self-consistency."]}, "run_times": {"this_calculation": ["Our DFT code, r²SCAN+rVV10 relaxation in a fixed cell for the elastic constants (14 atoms, 12×12×12 k-mesh, spin-polarised, 6 steps): 8.8 min on 16 vCPUs (Intel Xeon).", "Our DFT code, r²SCAN+rVV10 relaxation in a fixed cell for the elastic constants, with its SCF unconverged, 4 runs (14 atoms, 12×12×12 k-mesh, spin-polarised): from 3.9 min to 22 min (1 step) on 16 vCPUs, summing to 40 min.", "Together these used 13 vCPU-hours."]}}